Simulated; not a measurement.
{"formula": "C14H14BrNO5", "space_group": "P2_1", "property": "Bader charges", "method": {"name": "r²SCAN+rVV10, with Bader's analysis of the density", "program": "our DFT code", "known_error": "In our tests on over 100 crystals, our DFT code's and VASP's mean charges of an element differed by 0.01 e in the median, and by about 0.3 e at most, in perchlorates, where our DFT code's match a calculation with all the electrons."}, "notes": ["Sites are numbered by element in the order of the structure's list, and are given only where an element's atoms differ by 0.05 e or more.", "A Bader charge is not an oxidation state: in a salt it's usually smaller, and in an alloy it also counts how the atoms share the space.", "Our own script averages the atoms' charges, and gives any maximum of the density on a bond between two like atoms of a non-metal or metalloid to those atoms."], "caution": "The crystal's structure or ground state is in some doubt; see the notes after the results.", "structure": {"cell": {"a": 9.898, "b": 6.979, "c": 11.004, "beta": 116.38}, "sites": [["C", "2a", 0.0278, 0.0076, 0.2161], ["C", "2a", 0.0193, 0.5814, 0.5938], ["C", "2a", 0.0477, 0.5, 0.0549], ["C", "2a", 0.1031, 0.9866, 0.0381], ["C", "2a", 0.1238, 0.5135, 0.8762], ["C", "2a", 0.1411, 0.9925, 0.1754], ["C", "2a", 0.1611, 0.513, 0.0141], ["C", "2a", 0.1722, 0.6537, 0.6938], ["C", "2a", 0.2383, 0.5276, 0.8217], ["C", "2a", 0.2776, 0.3315, 0.7823], ["C", "2a", 0.2804, 0.6722, 0.6302], ["C", "2a", 0.326, 0.4769, 0.5997], ["C", "2a", 0.3957, 0.3448, 0.7239], ["C", "2a", 0.4278, 0.1506, 0.6805], ["H", "2a", 0.1506, 0.7959, 0.7241], ["H", "2a", 0.1904, 0.9706, 0.0053], ["H", "2a", 0.1776, 0.2586, 0.7071], ["H", "2a", 0.2286, 0.7579, 0.5379], ["H", "2a", 0.2581, 0.9839, 0.2498], ["H", "2a", 0.2276, 0.4038, 0.5221], ["H", "2a", 0.278, 0.5251, 0.0879], ["H", "2a", 0.3403, 0.596, 0.8974], ["H", "2a", 0.3243, 0.0851, 0.6056], ["H", "2a", 0.3797, 0.7506, 0.7015], ["H", "2a", 0.4086, 0.4915, 0.5594], ["H", "2a", 0.4733, 0.0349, 0.1388], ["H", "2a", 0.48, 0.054, 0.7668], ["H", "2a", 0.5063, 0.1707, 0.6364], ["O", "2a", 0.0289, 0.0838, 0.5281], ["O", "2a", 0.0733, 0.0118, 0.3549], ["O", "2a", 0.3116, 0.0267, 0.8759], ["O", "2a", 0.4143, 0.2624, 0.0141], ["O", "2a", 0.4641, 0.913, 0.177], ["N", "2a", 0.3374, 0.1973, 0.8999], ["Br", "2a", 0.0993, 0.5059, 0.2432]], "relaxed_in": "r²SCAN+rVV10", "starting_structure": "a measured one from the Crystallography Open Database"}, "values": {"mean_charges_e": {"C": 0.2, "H": 0.1, "O": -0.91, "N": 0.42, "Br": -0.09}, "charges_of_unlike_sites_e": {"C1": 0.41, "C2": 1.59, "C3": -0.1, "C4": 0.02, "C5": 0.01, "C6": 0.03, "C7": 0.03, "C8": 0.01, "C9": 0.04, "C10": 0.22, "C11": 0.02, "C12": 0.01, "C13": 0.57, "C14": -0.02, "H1": 0.11, "H2": 0.11, "H3": 0.12, "H4": 0.05, "H5": 0.1, "H6": 0.02, "H7": 0.09, "H8": 0.07, "H9": 0.05, "H10": 0.01, "H11": 0.02, "H12": 0.6, "H13": 0.02, "H14": 0.02, "O1": -1.23, "O2": -1.18, "O3": -0.48, "O4": -0.51, "O5": -1.16}, "mean_basin_volumes_Å3": {"C": 8.3, "H": 6.0, "O": 15.6, "N": 6.6, "Br": 35.3}}, "ground_state": {"method": "r²SCAN+rVV10", "program": "our DFT code", "energy_above_hull_meV_per_atom": 320, "magnetic_order": "none"}, "notes_on_the_results": {"notes": ["The basins leave out 6% of the cell, where the density is under 0.001 electrons per bohr³.", "The remaining notes are on the crystal's structure and ground state.", "In our tests on crystals of molecules, so narrow a gap in r²SCAN+rVV10 was typically 25 to 40% narrower than HSE06's, which may itself be too narrow."]}, "run_times": {"this_property": ["Our DFT code, r²SCAN+rVV10 single point with Bader charges (70 atoms, 60 k-points): 63 s on 16 vCPUs (Intel Xeon)."]}}